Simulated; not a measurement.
{"material": "amorphous Zr₀.₈Y₀.₂O₁.₉ on Si", "family": "amorphous insulators on silicon, germanium and other cubic channels", "design": {"channel": "Si", "host": "Zr", "guest": "Y", "share": 0.2, "nitrogen": 0}, "what": "one periodic stack of amorphous Zr₀.₈Y₀.₂O₁.₉ and Si(001), with two interfaces", "formula": "Y8Zr32O92Si88", "method": "A stack is periodic, with two abrupt interfaces on Si(001), and has no native oxide, interlayer, hydrogen or fixed charge. The insulator has just enough extra anions to take the electrons of the faces' cut bonds. The insulator was melted and quenched between the faces by the learned potential PET-MAD, with every mass set to 25 u, under restraints that keep the channel whole, its back bonds free of anions, the anions apart and the film unpolarised. Then r²SCAN relaxed it for up to about eight steps at one k-point, with the channel's inner planes held, and lined up the two sides by the potentials at their atoms. The insulator's edges are medians over 6 cells of the glass alone, which PET-MAD quenched and r²SCAN relaxed. They are from PBE0 with 1/ε∞ of exact exchange, in one snapshot of PET-MAD's zero-point and 300 K vibrations. The channel's edges are HSE06's at r²SCAN's lattice, with the valence edge raised as spin–orbit coupling raises r²SCAN's. The code is our DFT code, but for the channel's lattice and spin–orbit shift and the glass's ε∞, which are VASP's.", "check_against_measurements": {"summary": "This method failed its check, against internal photoemission from one group on 12 channels and photoemission from seven groups on silicon. Between channels, a change in the insulator's conduction edge over the channel's valence edge was 0.68 eV off (root mean square), where 0.5 was allowed and predicting no change gives 0.70. A change of insulator was 0.69 eV off for electrons, against 0.64, and 0.87 for holes, against 0.92. Without silica, both were about twice as far off as predicting no change. Against internal photoemission, the conduction edges of insulators other than silica lay 0.5 eV too low on silicon, on average, and 0.5 eV too high on germanium. Barriers for holes were 0.7 eV too high on average, and Al₂O₃'s and HfO₂'s on silicon 0.9 to 2.3 eV too high. Nine of the alloy channels weren't compared, SiGe among them. The channel's gap, which the barrier for electrons subtracts, is unchecked, as are the density, the permittivity and the bonds.", "properties": {}}, "caveats": ["The potential feels no long-range field, and it sets where the ions near the interface end up, and so the interface's dipole. Melting eight pairs again in r²SCAN moved their mean barriers by up to 0.7 eV, and the standard errors leave that out.", "A stack has a gap if r²SCAN gives it over 0.3 eV at its one k-point. The others are averaged in, and the mean is unsound if they are the majority.", "By our own rule, a cell is partly crystallised if its cations' strongest Bragg peak is over half a perfect crystal's. Glassy ones have 0.15 to 0.4 of it, and some lie between.", "The hybrid's gaps of these glasses can miss those of real films by about 2 eV either way. Silica's is 9.9 eV against a measured 8.9 (Afanas'ev and Stesmans, 2000)."], "why_null": "On silicon, melts by this potential put the conduction edges of Al₂O₃, AlN and ZrO₂ 0.9 to 1.7 eV below those from internal photoemission, so such melts' barriers are left null where the cations are mostly Al or mostly Zr.", "against_photoemission": "This very pair wasn't compared. In the check's ZrO₂ on Si, the insulator's conduction edge over the channel's valence edge is 0.57 eV below the median of 3 series of measurements (whose values span 1.0 eV), and the barrier for holes is 0.30 eV above the median of 3 series of measurements (whose values span 0.6 eV). This design may miss by another amount.", "this_stack": {"electron_barrier_ev": null, "hole_barrier_ev": null, "r2scan_gap_at_one_k_point_ev": 0.984}, "mean_of_all_stacks": {"electron_barrier_ev": null, "hole_barrier_ev": null, "percent_with_a_gap": 100.0}, "partly_crystallised": false, "strongest_bragg_peak_of_the_cations": 0.205, "mean_atom_of_the_channel_faces": {"bonds_to_insulator_anions": 2.0, "bonds_to_insulator_cations": 0.0, "bonds_along_the_face": 0.0, "share_with_under_four_bonds": 0.0}, "largest_force_left_ev_angstrom": 0.075, "quench_ps": 14.4, "structure_from_learned_potential": {"lattice_angstrom": [[10.88, 0.0, 0.0], [0.0, 10.88, 0.0], [0.0, 0.0, 30.675]], "sites_fractional": [["Si", 0.9808, 0.9763, 0.4381], ["Si", 0.2741, 0.275, 0.4446], ["Si", 0.0267, 0.5251, 0.4494], ["Si", 0.2247, 0.7441, 0.44], ["Si", 0.5228, 0.0294, 0.4538], ["Si", 0.7433, 0.2275, 0.4467], ["Si", 0.4749, 0.4886, 0.4476], ["Si", 0.7797, 0.7684, 0.4474], ["Si", 0.1289, 0.3823, 0.4014], ["Si", 0.3796, 0.1249, 0.4036], ["Si", 0.121, 0.8751, 0.3936], ["Si", 0.3719, 0.627, 0.4004], ["Si", 0.6288, 0.3793, 0.4057], ["Si", 0.8743, 0.125, 0.3978], ["Si", 0.6229, 0.8752, 0.407], ["Si", 0.879, 0.623, 0.4022], ["Si", 0.0029, 0.2537, 0.3563], ["Si", 0.2544, 0.0045, 0.3556], ["Si", 0.9965, 0.7448, 0.3534], ["Si", 0.2508, 0.5022, 0.3546], ["Si", 0.5037, 0.2528, 0.3577], ["Si", 0.7452, 0.9967, 0.3563], ["Si", 0.5016, 0.7531, 0.3579], ["Si", 0.7503, 0.4997, 0.3576], ["Si", 0.125, 0.125, 0.3103], ["Si", 0.375, 0.375, 0.3103], ["Si", 0.125, 0.625, 0.3103], ["Si", 0.375, 0.875, 0.3103], ["Si", 0.625, 0.125, 0.3103], ["Si", 0.875, 0.375, 0.3103], ["Si", 0.625, 0.625, 0.3103], ["Si", 0.875, 0.875, 0.3103], ["Si", 0.0, 0.0, 0.266], ["Si", 0.25, 0.25, 0.266], ["Si", 0.0, 0.5, 0.266], ["Si", 0.25, 0.75, 0.266], ["Si", 0.5, 0.0, 0.266], ["Si", 0.75, 0.25, 0.266], ["Si", 0.5, 0.5, 0.266], ["Si", 0.75, 0.75, 0.266], ["Si", 0.125, 0.375, 0.2217], ["Si", 0.375, 0.125, 0.2217], ["Si", 0.125, 0.875, 0.2217], ["Si", 0.375, 0.625, 0.2217], ["Si", 0.625, 0.375, 0.2217], ["Si", 0.875, 0.125, 0.2217], ["Si", 0.625, 0.875, 0.2217], ["Si", 0.875, 0.625, 0.2217], ["Si", 0.0, 0.25, 0.1773], ["Si", 0.25, 0.0, 0.1773], ["Si", 0.0, 0.75, 0.1773], ["Si", 0.25, 0.5, 0.1773], ["Si", 0.5, 0.25, 0.1773], ["Si", 0.75, 0.0, 0.1773], ["Si", 0.5, 0.75, 0.1773], ["Si", 0.75, 0.5, 0.1773], ["Si", 0.125, 0.125, 0.133], ["Si", 0.375, 0.375, 0.133], ["Si", 0.125, 0.625, 0.133], ["Si", 0.375, 0.875, 0.133], ["Si", 0.625, 0.125, 0.133], ["Si", 0.875, 0.375, 0.133], ["Si", 0.625, 0.625, 0.133], ["Si", 0.875, 0.875, 0.133], ["Si", 0.9979, 0.0042, 0.0883], ["Si", 0.2475, 0.2515, 0.0881], ["Si", 0.0008, 0.5032, 0.0886], ["Si", 0.2489, 0.7479, 0.0895], ["Si", 0.5047, 0.9999, 0.0892], ["Si", 0.7507, 0.246, 0.088], ["Si", 0.5006, 0.504, 0.0889], ["Si", 0.7488, 0.7485, 0.0876], ["Si", 0.1261, 0.3831, 0.0433], ["Si", 0.3827, 0.1285, 0.0467], ["Si", 0.1248, 0.8749, 0.0471], ["Si", 0.3752, 0.6294, 0.0441], ["Si", 0.6265, 0.3768, 0.0464], ["Si", 0.874, 0.1237, 0.0405], ["Si", 0.6262, 0.8762, 0.0427], ["Si", 0.8774, 0.6259, 0.0431], ["Si", 0.9785, 0.28, 0.0013], ["Si", 0.2657, 0.9902, 0.0072], ["Si", 0.9864, 0.7723, 0.0008], ["Si", 0.2753, 0.4864, 0.999], ["Si", 0.4822, 0.2765, 0.0022], ["Si", 0.7673, 0.9758, 0.9958], ["Si", 0.4733, 0.7783, 0.0002], ["Si", 0.7646, 0.4823, 0.0015], ["O", 0.2314, 0.0407, 0.645], ["Y", 0.0698, 0.8748, 0.8045], ["O", 0.8129, 0.7723, 0.6066], ["O", 0.2764, 0.6529, 0.7761], ["O", 0.8871, 0.9036, 0.8419], ["O", 0.9955, 0.715, 0.5571], ["O", 0.4912, 0.4272, 0.5786], ["Zr", 0.9388, 0.8311, 0.9056], ["O", 0.2605, 0.8106, 0.4863], ["O", 0.1911, 0.1075, 0.7416], ["O", 0.7764, 0.7973, 0.6947], ["O", 0.0138, 0.5102, 0.9108], ["O", 0.9778, 0.0123, 0.9112], ["O", 0.2245, 0.501, 0.8469], ["O", 0.2744, 0.9414, 0.8067], ["O", 0.9314, 0.1473, 0.7213], ["Zr", 0.9093, 0.3665, 0.9047], ["Zr", 0.1745, 0.7143, 0.5344], ["O", 0.0479, 0.0684, 0.8206], ["Y", 0.14, 0.3796, 0.5375], ["O", 0.3199, 0.7241, 0.5767], ["Zr", 0.3625, 0.6638, 0.7132], ["Zr", 0.8422, 0.172, 0.5508], ["O", 0.4754, 0.0209, 0.8919], ["O", 0.7624, 0.5704, 0.7349], ["O", 0.5209, 0.2423, 0.8558], ["O", 0.0024, 0.4677, 0.4971], ["Y", 0.4278, 0.6652, 0.8225], ["O", 0.2484, 0.9844, 0.892], ["Zr", 0.167, 0.4391, 0.6746], ["O", 0.9926, 0.9048, 0.7345], ["O", 0.526, 0.7464, 0.6879], ["O", 0.1746, 0.3737, 0.7449], ["O", 0.4783, 0.9384, 0.6051], ["Zr", 0.5749, 0.1476, 0.6843], ["Zr", 0.7782, 0.6548, 0.5558], ["O", 0.7005, 0.0196, 0.9518], ["O", 0.0571, 0.0245, 0.4799], ["Zr", 0.9147, 0.263, 0.6642], ["O", 0.3041, 0.5719, 0.6636], ["O", 0.9745, 0.4296, 0.675], ["O", 0.6537, 0.1801, 0.5661], ["Zr", 0.6479, 0.3717, 0.6071], ["O", 0.4903, 0.8059, 0.7717], ["O", 0.5969, 0.6884, 0.5747], ["O", 0.1889, 0.0713, 0.9734], ["Zr", 0.1228, 0.5396, 0.7785], ["O", 0.2452, 0.5455, 0.9522], ["O", 0.3094, 0.7256, 0.8806], ["Zr", 0.1578, 0.6115, 0.8988], ["O", 0.6339, 0.1296, 0.4587], ["O", 0.6943, 0.3832, 0.7834], ["O", 0.1935, 0.3744, 0.6089], ["O", 0.4846, 0.5099, 0.8654], ["Zr", 0.3639, 0.3697, 0.8595], ["O", 0.1471, 0.9106, 0.567], ["Y", 0.2839, 0.8561, 0.6279], ["O", 0.8165, 0.2499, 0.4921], ["O", 0.9254, 0.0174, 0.6534], ["Zr", 0.3798, 0.9452, 0.7537], ["O", 0.4151, 0.084, 0.7095], ["Zr", 0.8126, 0.5156, 0.8017], ["Zr", 0.2806, 0.2148, 0.6275], ["Zr", 0.4016, 0.8553, 0.9093], ["O", 0.5106, 0.7383, 0.9508], ["O", 0.7554, 0.4847, 0.5727], ["O", 0.0304, 0.2521, 0.9529], ["Zr", 0.7027, 0.8535, 0.8353], ["O", 0.3744, 0.3759, 0.9911], ["O", 0.9765, 0.4263, 0.7977], ["Zr", 0.6174, 0.1405, 0.9079], ["O", 0.2826, 0.2297, 0.8923], ["O", 0.7527, 0.7057, 0.4943], ["O", 0.047, 0.1935, 0.5552], ["O", 0.5398, 0.2322, 0.9567], ["Zr", 0.809, 0.9845, 0.715], ["O", 0.5082, 0.5664, 0.746], ["Zr", 0.6408, 0.1985, 0.7956], ["O", 0.1233, 0.5921, 0.7141], ["Zr", 0.968, 0.8755, 0.5973], ["O", 0.5062, 0.5593, 0.4928], ["O", 0.3782, 0.3765, 0.4598], ["O", 0.5371, 0.7944, 0.8661], ["O", 0.88, 0.8784, 0.4573], ["O", 0.2144, 0.2332, 0.4916], ["O", 0.047, 0.7377, 0.9535], ["Y", 0.0286, 0.229, 0.7785], ["O", 0.295, 0.8401, 0.7053], ["Y", 0.6448, 0.608, 0.8982], ["O", 0.6095, 0.4859, 0.6567], ["O", 0.314, 0.1406, 0.5655], ["Y", 0.6297, 0.8196, 0.6332], ["O", 0.1195, 0.646, 0.462], ["O", 0.9843, 0.6685, 0.7797], ["O", 0.3202, 0.3194, 0.6819], ["Zr", 0.884, 0.0973, 0.8554], ["O", 0.6798, 0.1014, 0.7415], ["O", 0.481, 0.1992, 0.6275], ["Zr", 0.4447, 0.5841, 0.5535], ["O", 0.7029, 0.5338, 0.9583], ["O", 0.4724, 0.0754, 0.7938], ["O", 0.7708, 0.7668, 0.8943], ["Y", 0.9655, 0.7147, 0.7061], ["Zr", 0.4945, 0.0824, 0.5665], ["O", 0.7911, 0.4799, 0.8668], ["O", 0.8675, 0.378, 0.9835], ["Zr", 0.6499, 0.7275, 0.7403], ["Zr", 0.6259, 0.4375, 0.7185], ["O", 0.4782, 0.0129, 0.5044], ["O", 0.8806, 0.9987, 0.56], ["O", 0.8449, 0.2775, 0.6044], ["O", 0.3644, 0.8872, 0.9827], ["O", 0.7118, 0.2841, 0.6775], ["Zr", 0.3548, 0.0896, 0.846], ["O", 0.6858, 0.6678, 0.8119], ["O", 0.0773, 0.8315, 0.6523], ["O", 0.8303, 0.1961, 0.8041], ["O", 0.0982, 0.2182, 0.6635], ["O", 0.3124, 0.2652, 0.8085], ["Zr", 0.1573, 0.0735, 0.5294], ["Zr", 0.3266, 0.2392, 0.7412], ["O", 0.6893, 0.045, 0.8483], ["O", 0.7335, 0.8794, 0.7699], ["O", 0.2544, 0.5444, 0.5328], ["O", 0.5197, 0.2843, 0.7393], ["O", 0.8754, 0.8698, 0.9823], ["O", 0.0118, 0.2472, 0.8714], ["Zr", 0.087, 0.0289, 0.6878], ["Zr", 0.1321, 0.1244, 0.9143], ["O", 0.0634, 0.7517, 0.8668], ["O", 0.783, 0.2198, 0.8998], ["O", 0.6741, 0.0032, 0.6661]]}, "structure_after_r2scan": {"lattice_angstrom": [[10.88, 0.0, 0.0], [0.0, 10.88, 0.0], [0.0, 0.0, 30.675]], "sites_fractional": [["Si", 0.9819, 0.9747, 0.4351], ["Si", 0.2741, 0.2733, 0.4424], ["Si", 0.0267, 0.5223, 0.4469], ["Si", 0.2251, 0.7405, 0.4377], ["Si", 0.5222, 0.0267, 0.4498], ["Si", 0.7421, 0.225, 0.4429], ["Si", 0.4748, 0.4865, 0.4446], ["Si", 0.7808, 0.7667, 0.445], ["Si", 0.1282, 0.3798, 0.4003], ["Si", 0.3783, 0.1231, 0.4019], ["Si", 0.1226, 0.8732, 0.392], ["Si", 0.3721, 0.6252, 0.3988], ["Si", 0.6292, 0.3791, 0.4042], ["Si", 0.8749, 0.1236, 0.3957], ["Si", 0.6229, 0.8723, 0.4058], ["Si", 0.8786, 0.6207, 0.401], ["Si", 0.0028, 0.253, 0.3551], ["Si", 0.2541, 0.0038, 0.3543], ["Si", 0.9961, 0.7434, 0.3526], ["Si", 0.2497, 0.5008, 0.3537], ["Si", 0.5033, 0.2523, 0.3568], ["Si", 0.7446, 0.9949, 0.3553], ["Si", 0.5013, 0.7521, 0.3567], ["Si", 0.75, 0.4993, 0.3563], ["Si", 0.125, 0.125, 0.3103], ["Si", 0.375, 0.375, 0.3103], ["Si", 0.125, 0.625, 0.3103], ["Si", 0.375, 0.875, 0.3103], ["Si", 0.625, 0.125, 0.3103], ["Si", 0.875, 0.375, 0.3103], ["Si", 0.625, 0.625, 0.3103], ["Si", 0.875, 0.875, 0.3103], ["Si", 0.0, 0.0, 0.266], ["Si", 0.25, 0.25, 0.266], ["Si", 0.0, 0.5, 0.266], ["Si", 0.25, 0.75, 0.266], ["Si", 0.5, 0.0, 0.266], ["Si", 0.75, 0.25, 0.266], ["Si", 0.5, 0.5, 0.266], ["Si", 0.75, 0.75, 0.266], ["Si", 0.125, 0.375, 0.2217], ["Si", 0.375, 0.125, 0.2217], ["Si", 0.125, 0.875, 0.2217], ["Si", 0.375, 0.625, 0.2217], ["Si", 0.625, 0.375, 0.2217], ["Si", 0.875, 0.125, 0.2217], ["Si", 0.625, 0.875, 0.2217], ["Si", 0.875, 0.625, 0.2217], ["Si", 0.0, 0.25, 0.1773], ["Si", 0.25, 0.0, 0.1773], ["Si", 0.0, 0.75, 0.1773], ["Si", 0.25, 0.5, 0.1773], ["Si", 0.5, 0.25, 0.1773], ["Si", 0.75, 0.0, 0.1773], ["Si", 0.5, 0.75, 0.1773], ["Si", 0.75, 0.5, 0.1773], ["Si", 0.125, 0.125, 0.133], ["Si", 0.375, 0.375, 0.133], ["Si", 0.125, 0.625, 0.133], ["Si", 0.375, 0.875, 0.133], ["Si", 0.625, 0.125, 0.133], ["Si", 0.875, 0.375, 0.133], ["Si", 0.625, 0.625, 0.133], ["Si", 0.875, 0.875, 0.133], ["Si", 0.9974, 0.0033, 0.0877], ["Si", 0.2475, 0.2509, 0.0883], ["Si", 0.0005, 0.503, 0.0885], ["Si", 0.248, 0.7483, 0.089], ["Si", 0.5036, 0.0005, 0.0886], ["Si", 0.7495, 0.246, 0.0877], ["Si", 0.4999, 0.5039, 0.0885], ["Si", 0.7475, 0.7494, 0.0874], ["Si", 0.1251, 0.3808, 0.0432], ["Si", 0.3796, 0.1277, 0.0457], ["Si", 0.1222, 0.873, 0.0455], ["Si", 0.3725, 0.6274, 0.043], ["Si", 0.6231, 0.3746, 0.0454], ["Si", 0.8706, 0.1214, 0.0395], ["Si", 0.6233, 0.8749, 0.0415], ["Si", 0.8741, 0.6244, 0.0429], ["Si", 0.9768, 0.2778, 0.0015], ["Si", 0.2632, 0.989, 0.0059], ["Si", 0.9816, 0.7687, 0.9999], ["Si", 0.272, 0.4834, 0.9982], ["Si", 0.4779, 0.2753, 0.001], ["Si", 0.7634, 0.9738, 0.9939], ["Si", 0.4706, 0.7755, 0.9988], ["Si", 0.7613, 0.4812, 0.0012], ["O", 0.2298, 0.0322, 0.6414], ["Y", 0.0658, 0.8735, 0.8052], ["O", 0.8164, 0.7679, 0.6043], ["O", 0.2822, 0.6261, 0.7679], ["O", 0.8781, 0.9035, 0.841], ["O", 0.9969, 0.7076, 0.5548], ["O", 0.496, 0.4214, 0.5735], ["Zr", 0.9269, 0.8317, 0.9055], ["O", 0.262, 0.8042, 0.4841], ["O", 0.1941, 0.0932, 0.7396], ["O", 0.7779, 0.7905, 0.6934], ["O", 0.0066, 0.5026, 0.9009], ["O", 0.9715, 0.0113, 0.9092], ["O", 0.2222, 0.5069, 0.8445], ["O", 0.272, 0.9227, 0.8047], ["O", 0.9263, 0.1378, 0.7178], ["Zr", 0.8983, 0.3617, 0.9072], ["Zr", 0.1755, 0.709, 0.5324], ["O", 0.0433, 0.0713, 0.8191], ["Y", 0.1391, 0.3754, 0.5359], ["O", 0.3207, 0.7173, 0.575], ["Zr", 0.3728, 0.6522, 0.7095], ["Zr", 0.8386, 0.1612, 0.5456], ["O", 0.4692, 0.017, 0.8887], ["O", 0.7656, 0.5599, 0.734], ["O", 0.5108, 0.2352, 0.8539], ["O", 0.0033, 0.4658, 0.4948], ["Y", 0.4047, 0.6658, 0.8226], ["O", 0.2411, 0.9841, 0.8882], ["Zr", 0.1567, 0.4211, 0.6733], ["O", 0.9887, 0.9066, 0.7326], ["O", 0.5312, 0.741, 0.6842], ["O", 0.1678, 0.3579, 0.7423], ["O", 0.4797, 0.9306, 0.6019], ["Zr", 0.5726, 0.1394, 0.6813], ["Zr", 0.7845, 0.6491, 0.5531], ["O", 0.6989, 0.0137, 0.9484], ["O", 0.0603, 0.0233, 0.4764], ["Zr", 0.9109, 0.2418, 0.658], ["O", 0.291, 0.5619, 0.6643], ["O", 0.9685, 0.4087, 0.6651], ["O", 0.6507, 0.1683, 0.5592], ["Zr", 0.6499, 0.365, 0.6036], ["O", 0.4836, 0.7934, 0.768], ["O", 0.601, 0.6837, 0.5716], ["O", 0.1893, 0.0669, 0.9701], ["Zr", 0.1165, 0.5334, 0.7752], ["O", 0.2335, 0.5404, 0.9514], ["O", 0.2988, 0.7254, 0.8812], ["Zr", 0.1458, 0.6135, 0.8994], ["O", 0.6319, 0.1283, 0.4546], ["O", 0.6812, 0.3728, 0.7828], ["O", 0.1952, 0.362, 0.6061], ["O", 0.4779, 0.51, 0.8614], ["Zr", 0.3544, 0.3709, 0.8572], ["O", 0.1461, 0.9042, 0.564], ["Y", 0.2861, 0.8493, 0.6263], ["O", 0.8176, 0.2455, 0.4879], ["O", 0.9329, 0.0214, 0.6461], ["Zr", 0.3727, 0.9354, 0.7507], ["O", 0.4141, 0.0712, 0.7051], ["Zr", 0.7964, 0.5008, 0.803], ["Zr", 0.2828, 0.2066, 0.626], ["Zr", 0.3955, 0.8548, 0.9083], ["O", 0.5057, 0.7355, 0.9488], ["O", 0.7576, 0.4794, 0.5697], ["O", 0.0264, 0.2501, 0.9525], ["Zr", 0.6954, 0.8479, 0.8338], ["O", 0.3736, 0.3766, 0.9868], ["O", 0.9648, 0.4262, 0.7928], ["Zr", 0.6092, 0.1367, 0.9063], ["O", 0.2722, 0.2268, 0.8884], ["O", 0.7557, 0.7027, 0.4919], ["O", 0.0423, 0.1873, 0.5516], ["O", 0.5344, 0.2269, 0.9554], ["Zr", 0.804, 0.9771, 0.7155], ["O", 0.5184, 0.5566, 0.7392], ["Zr", 0.6313, 0.1898, 0.7938], ["O", 0.0933, 0.5662, 0.7112], ["Zr", 0.9683, 0.8736, 0.5948], ["O", 0.5066, 0.5589, 0.4895], ["O", 0.379, 0.3743, 0.4568], ["O", 0.5272, 0.7907, 0.8634], ["O", 0.8802, 0.8776, 0.454], ["O", 0.2148, 0.2305, 0.4893], ["O", 0.0366, 0.7287, 0.9518], ["Y", 0.0209, 0.2249, 0.7745], ["O", 0.2959, 0.8284, 0.702], ["Y", 0.633, 0.6052, 0.8982], ["O", 0.6121, 0.4788, 0.6531], ["O", 0.3133, 0.1345, 0.5628], ["Y", 0.6335, 0.8149, 0.6302], ["O", 0.1186, 0.6436, 0.4583], ["O", 0.0088, 0.6838, 0.7779], ["O", 0.3198, 0.3086, 0.6804], ["Zr", 0.8763, 0.0976, 0.8532], ["O", 0.6731, 0.0929, 0.74], ["O", 0.4843, 0.193, 0.6239], ["Zr", 0.448, 0.5808, 0.5506], ["O", 0.7023, 0.5293, 0.9567], ["O", 0.4558, 0.0779, 0.7889], ["O", 0.7614, 0.762, 0.892], ["Y", 0.9691, 0.7172, 0.7048], ["Zr", 0.4929, 0.0742, 0.5625], ["O", 0.7768, 0.4706, 0.8674], ["O", 0.8667, 0.3776, 0.9828], ["Zr", 0.6504, 0.7159, 0.7383], ["Zr", 0.6339, 0.4267, 0.7142], ["O", 0.4769, 0.007, 0.5001], ["O", 0.8778, 0.9871, 0.5547], ["O", 0.8358, 0.2653, 0.5991], ["O", 0.3624, 0.8859, 0.981], ["O", 0.7124, 0.2742, 0.6737], ["Zr", 0.3475, 0.0891, 0.8443], ["O", 0.6872, 0.6631, 0.8097], ["O", 0.0762, 0.8285, 0.6511], ["O", 0.8251, 0.1908, 0.8005], ["O", 0.1009, 0.2101, 0.6626], ["O", 0.3097, 0.2687, 0.8058], ["Zr", 0.1567, 0.0693, 0.5272], ["Zr", 0.3266, 0.2285, 0.7394], ["O", 0.6796, 0.0425, 0.8444], ["O", 0.7284, 0.8728, 0.7682], ["O", 0.2554, 0.5393, 0.5296], ["O", 0.5192, 0.276, 0.734], ["O", 0.8719, 0.8669, 0.9799], ["O", 0.9995, 0.2447, 0.8717], ["Zr", 0.0867, 0.0212, 0.6853], ["Zr", 0.1246, 0.1231, 0.9127], ["O", 0.0545, 0.7555, 0.8677], ["O", 0.7715, 0.2182, 0.8959], ["O", 0.6795, 0.9985, 0.6638]]}, "definitions": "The barrier for holes is the channel's valence edge less the insulator's, and that for electrons is the insulator's conduction edge less the channel's. By our own rule, the glass's valence edge passes over one filled level for every 20 anions, which in oxides usually puts it 0.2 to 0.7 eV under the highest, and with nitrogen can put it further. Its conduction edge passes over up to as many empty levels that are spread over fewer than ten atoms.", "run_times": ["r²SCAN and HSE06 on the channel's crystal in our DFT code (8 atoms): 26 s on 16 vCPUs (Intel Xeon).", "melt, quench and vibrations of the glass with PET-MAD, 6 runs (87 atoms): 726 to 2,023 s each on 4 vCPUs (AMD EPYC, Intel Xeon).", "r²SCAN relaxation of the glass in our DFT code, 6 runs (87 atoms): 100 to 357 s each on 16 vCPUs (AMD EPYC, Intel Xeon).", "levels of the glass in our DFT code, once with HSE06 and twice with dielectric-dependent PBE0, 6 runs (87 atoms): 132 to 382 s each on 16 vCPUs (AMD EPYC).", "melt and quench of the insulator on the channel with PET-MAD, 10 runs (220 atoms): 819 to 1,612 s each on 16 vCPUs (AMD EPYC, Intel Xeon).", "r²SCAN relaxation of the stack in our DFT code, 10 runs (220 atoms): 90 to 190 s each on 16 vCPUs (AMD EPYC, Intel Xeon)."]}